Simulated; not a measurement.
{"formula": "La3Pt8Al", "space_group": "R3m", "property": "optical response and colour of a metal", "method": {"name": "r²SCAN", "program": "dft", "known_error": "In our tests on 21 metals, its reflectance near 633 nm missed the measured one by 4 percentage points in the median, but by 19 to 28 in copper, TiN and AuAl₂, and in an earlier test by 38 in VN."}, "notes": ["The spectrum is that of independent particles, without local fields or spin–orbit coupling. The free electrons' damping isn't calculated, but taken as 0.1 eV. The transitions between bands are smeared by 0.1 eV, and their lifetimes, which would smooth peaks and dips, are left out.", "A reflectance is a flat surface's at normal incidence, and the colour is that of its mirror reflection in daylight. They and ε are means over polarisations. The film is free-standing and has that mean ε, and the sunlight is AM1.5G. The sphere is far smaller than the wavelength, and a value for a range is a mean over photon energy. The dip is the lowest clear local minimum from 390 to 750 nm, and its place is only rough.", "r²SCAN misplaces the f levels of La, so the transitions from or to them are unreliable.", "The lowest plasmon is taken as the first energy at which ε₁ rises through zero with an ε₂ under 2, or under 5 if that zero is sharp. The strongest peak of energy loss can lie far higher. Over 8 eV ε₁ often grazes zero, so the plasmon can be many eV wide, and another zero could have counted. Its energy hasn't been tested against measurement."], "values": {"unscreened_plasma_energy_of_free_electrons_eV": 2.96, "least_unscreened_plasma_energy_over_polarisations_eV": 2.8, "polarisation_of_plasmon_and_onset": "none, as they are those of the mean ε", "lowest_plasmon_eV": 12.03, "interband_onset_eV": null, "reflectance_percent": {"450 nm": 52, "550 nm": 53, "633 nm": 51, "650 nm": 51}, "permittivity_at_633_nm": {"ε1": 5.6, "ε2": 21}, "dip_in_reflectance": {"wavelength_nm": 630, "reflectance_percent": 51}, "interband_ε2": {"0.5 eV": 72, "0.75 eV": 40, "1 eV": 24, "1.25 eV": 27, "1.5 eV": 22, "2 eV": 21, "3 eV": 16, "5 eV": 9.0}, "colour_CIELAB": {"L*": 78, "a*": -3, "b*": 1, "C*": 3}, "sunlight_absorbed_by_an_opaque_piece_percent": 45, "daylight_through_a_10_nm_film_percent": 20, "width_of_hyperbolic_range_eV": 0.0, "absorption_of_a_small_sphere_in_water_um2_per_um3": {"400 to 700 nm": 13, "700 to 1350 nm": 5.3}, "mean_interband_ε2_from_800_to_2500_nm": 34}, "structure": {"cell": {"a": 5.517, "c": 26.848}, "sites": [["La", "3a", 0, 0, 0], ["La", "3a", 0, 0, 0.1314], ["La", "3a", 0, 0, 0.5239], ["Pt", "3a", 0, 0, 0.3189], ["Pt", "3a", 0, 0, 0.8205], ["Pt", "9b", 0.1643, 0.8357, 0.4043], ["Pt", "9b", 0.1682, 0.8318, 0.9033], ["Al", "3a", 0, 0, 0.6644]], "relaxed_in": "r²SCAN", "starting_structure": "a calculated one from the Alexandria database"}, "ground_state": {"method": "r²SCAN", "program": "dft", "energy_above_hull_meV_per_atom": 111, "magnetic_order": "none"}, "notes_on_the_results": {"notes": ["The free electrons' plasma energy is 2.96 eV (3.0 across c and 2.8 along c). The mean ε₁ first rises through zero at 1.00 eV, but with an ε₂ of 25 that is too damped to count as a plasmon. The lowest zero that is sharp, or has little loss, is the plasmon at 12.03 eV.", "The mean ε₂ of the transitions between bands is already over 1 at 0.3 eV, the lowest energy that is looked at, so no onset is given. A clear window, in which it stays under 1 just above the plasmon, is looked for only where the plasmon lies under 5 eV.", "The absorption of a small sphere of it in water has no strong, clear peak between 0.5 and 5 eV, but rises to 55 μm² per μm³ by 5 eV. The sphere's plasmon needs ε₁ near −3.5 and a small ε₂.", "From 2.55 eV to 2.86 eV, ε₁ is negative for one polarisation and positive for another, and that is the widest of several such stretches. But to count as hyperbolic it has to be larger in size than ε₂ in both, and no such range is 0.05 eV wide. Within that stretch it comes nearest at 2.68 eV, where ε is −1.4 + 18i across c and 1.0 + 18i along c."]}, "run_times": {"this_property": ["r²SCAN single point with independent-particle optics (12 atoms, 256 k-points, 236 bands, k·p interpolation between the k-points): 3.7 min on 4 vCPUs (Intel Xeon)."]}}